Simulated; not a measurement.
{"formula": "Cu2Zn3(AsO4)4", "space_group": "P1", "property": "electric field gradients and quadrupole couplings", "method": {"name": "r²SCAN", "program": "dft", "known_error": "In our tests on 74 crystals, 83 quadrupole couplings of various elements lay typically 10% from the measured ones, and within 25% four times in five, though small ones can be far off."}, "notes": ["The gradients are for atoms at rest. Vzz is the tensor's principal value of largest size. A coupling is the size of eQVzz/h, for the isotope's tabulated quadrupole moment Q (Stone, IAEA, INDC(NDS)-0833, 2021). A site's number counts its element's sites in the structure's order.", "The remaining notes are on the crystal's structure and ground state.", "The gap of an oxide of Zn, Cd, In or tetravalent Sn in r²SCAN is often half the real one."], "caution": "Some of these results are doubtful; see the notes after them.", "structure": {"cell": {"a": 5.305, "b": 6.887, "c": 9.246, "alpha": 81.32, "beta": 79.68, "gamma": 69.6}, "sites": [["Cu", "1a", 0, 0, 0], ["Cu", "1a", 0.5194, -0.0023, 0.5129], ["Zn", "1a", 0.3638, 0.35, 0.8597], ["Zn", "1a", 0.6333, 0.6845, 0.1657], ["Zn", "1a", 0.903, 0.3098, 0.3748], ["As", "1a", 0.076, 0.7764, 0.3211], ["As", "1a", 0.4952, 0.2261, 0.1888], ["As", "1a", 0.5462, 0.783, 0.8317], ["As", "1a", 0.9852, 0.2222, 0.6898], ["O", "1a", 0.1451, 0.3842, 0.7069], ["O", "1a", 0.2003, 0.9958, 0.6166], ["O", "1a", 0.2041, 0.8558, 0.1428], ["O", "1a", 0.2671, 0.3488, 0.0769], ["O", "1a", 0.3784, 0.6871, 0.3775], ["O", "1a", 0.3238, 0.1682, 0.358], ["O", "1a", 0.3104, 0.0201, 0.8887], ["O", "1a", 0.3743, 0.63, 0.8196], ["O", "1a", 0.7015, 0.3597, 0.2039], ["O", "1a", 0.6935, 0.99, 0.1273], ["O", "1a", 0.7052, 0.8612, 0.6652], ["O", "1a", 0.7473, 0.3276, 0.5777], ["O", "1a", 0.7704, 0.6897, 0.9526], ["O", "1a", 0.7965, 0.1612, 0.854], ["O", "1a", 0.8488, -0.0069, 0.3978], ["O", "1a", 0.9184, 0.6073, 0.3087]], "relaxed_in": "r²SCAN", "starting_structure": "a calculated one from the Materials Project"}, "values": {"sites": {"Cu1": {"Vzz_1e21_V_per_m2": -15.1, "asymmetry": 0.02, "Vzz_axis": "at 86° to its shortest bond (to O)", "isotope": "63Cu", "quadrupole_coupling_size_MHz": 80.1, "highest_NQR_line_MHz": 40.1}, "Cu2": {"Vzz_1e21_V_per_m2": -16.8, "asymmetry": 0.03, "Vzz_axis": "at 81° to its shortest bond (to O)", "isotope": "63Cu", "quadrupole_coupling_size_MHz": 89.6, "highest_NQR_line_MHz": 44.8}, "Zn1": {"Vzz_1e21_V_per_m2": 7.83, "asymmetry": 0.57, "isotope": "67Zn", "quadrupole_coupling_size_MHz": 23.1, "highest_NQR_line_MHz": 6.56}, "Zn2": {"Vzz_1e21_V_per_m2": -5.45, "asymmetry": 0.06, "isotope": "67Zn", "quadrupole_coupling_size_MHz": 16.1, "highest_NQR_line_MHz": 4.82}, "Zn3": {"Vzz_1e21_V_per_m2": -5.85, "asymmetry": 0.28, "isotope": "67Zn", "quadrupole_coupling_size_MHz": 17.3, "highest_NQR_line_MHz": 5.1}, "As1": {"Vzz_1e21_V_per_m2": -10.2, "asymmetry": 0.69, "isotope": "75As", "quadrupole_coupling_size_MHz": 76.8, "highest_NQR_line_MHz": 41.3}, "As2": {"Vzz_1e21_V_per_m2": -7.49, "asymmetry": 0.53, "isotope": "75As", "quadrupole_coupling_size_MHz": 56.3, "highest_NQR_line_MHz": 29.4}, "As3": {"Vzz_1e21_V_per_m2": 10.1, "asymmetry": 0.6, "isotope": "75As", "quadrupole_coupling_size_MHz": 76.1, "highest_NQR_line_MHz": 40.2}, "As4": {"Vzz_1e21_V_per_m2": -9.25, "asymmetry": 0.3, "isotope": "75As", "quadrupole_coupling_size_MHz": 69.6, "highest_NQR_line_MHz": 35.3}, "O1": {"Vzz_1e21_V_per_m2": 13.4, "asymmetry": 0.27, "isotope": "17O", "quadrupole_coupling_size_MHz": 8.31, "highest_NQR_line_MHz": 2.46}, "O2": {"Vzz_1e21_V_per_m2": -15.8, "asymmetry": 0.76, "isotope": "17O", "quadrupole_coupling_size_MHz": 9.79, "highest_NQR_line_MHz": 2.69}, "O3": {"Vzz_1e21_V_per_m2": -12.9, "asymmetry": 0.86, "isotope": "17O", "quadrupole_coupling_size_MHz": 7.98, "highest_NQR_line_MHz": 2.16}, "O4": {"Vzz_1e21_V_per_m2": 13.8, "asymmetry": 0.42, "isotope": "17O", "quadrupole_coupling_size_MHz": 8.55, "highest_NQR_line_MHz": 2.48}, "O5": {"Vzz_1e21_V_per_m2": 12.9, "asymmetry": 0.5, "isotope": "17O", "quadrupole_coupling_size_MHz": 7.99, "highest_NQR_line_MHz": 2.29}, "O6": {"Vzz_1e21_V_per_m2": -12.5, "asymmetry": 0.85, "isotope": "17O", "quadrupole_coupling_size_MHz": 7.74, "highest_NQR_line_MHz": 2.1}, "O7": {"Vzz_1e21_V_per_m2": -15.0, "asymmetry": 0.58, "isotope": "17O", "quadrupole_coupling_size_MHz": 9.28, "highest_NQR_line_MHz": 2.63}, "O8": {"Vzz_1e21_V_per_m2": 14.5, "asymmetry": 0.23, "isotope": "17O", "quadrupole_coupling_size_MHz": 8.97, "highest_NQR_line_MHz": 2.66}, "O9": {"Vzz_1e21_V_per_m2": 13.2, "asymmetry": 0.42, "isotope": "17O", "quadrupole_coupling_size_MHz": 8.15, "highest_NQR_line_MHz": 2.37}, "O10": {"Vzz_1e21_V_per_m2": -14.3, "asymmetry": 0.61, "isotope": "17O", "quadrupole_coupling_size_MHz": 8.85, "highest_NQR_line_MHz": 2.5}, "O11": {"Vzz_1e21_V_per_m2": 14.0, "asymmetry": 0.99, "isotope": "17O", "quadrupole_coupling_size_MHz": 8.68, "highest_NQR_line_MHz": 2.3}, "O12": {"Vzz_1e21_V_per_m2": 11.9, "asymmetry": 0.66, "isotope": "17O", "quadrupole_coupling_size_MHz": 7.39, "highest_NQR_line_MHz": 2.07}, "O13": {"Vzz_1e21_V_per_m2": 13.8, "asymmetry": 0.5, "isotope": "17O", "quadrupole_coupling_size_MHz": 8.52, "highest_NQR_line_MHz": 2.45}, "O14": {"Vzz_1e21_V_per_m2": -13.1, "asymmetry": 0.63, "isotope": "17O", "quadrupole_coupling_size_MHz": 8.1, "highest_NQR_line_MHz": 2.28}, "O15": {"Vzz_1e21_V_per_m2": -13.9, "asymmetry": 0.92, "isotope": "17O", "quadrupole_coupling_size_MHz": 8.6, "highest_NQR_line_MHz": 2.31}, "O16": {"Vzz_1e21_V_per_m2": 14.1, "asymmetry": 0.51, "isotope": "17O", "quadrupole_coupling_size_MHz": 8.71, "highest_NQR_line_MHz": 2.5}}}, "ground_state": {"method": "r²SCAN", "program": "dft", "energy_above_hull_meV_per_atom": 90, "magnetic_order": "none"}, "notes_on_the_results": {"notes": ["By Löwdin's projections, Cu1's d orbitals hold 9.14 electrons, and dxy + dx²−y² − (dxz + dyz)/2 − dz² is −0.73, with z along the axis of Vzz; Cu2's d orbitals hold 9.13 electrons, and dxy + dx²−y² − (dxz + dyz)/2 − dz² is −0.74, with z along the axis of Vzz. These counts move charge from anions to cations, so they compare only between sites with like neighbours, and to about 0.03 electron. A positive imbalance makes Vzz more positive, but uneven p orbitals, which aren't counted, often outweigh it.", "Where the asymmetry is near 1, Vzz's sign and axis say little.", "The remaining notes are on the crystal's structure and ground state.", "The crystal's relaxation moved far from the starting structure."]}, "run_times": {"this_property": ["r²SCAN single point with electric field gradients (25 atoms, 140 k-points): 21 s on 16 vCPUs (AMD EPYC).", "r²SCAN single point (25 atoms, 140 k-points): 38 s on 16 vCPUs (AMD EPYC).", "Together these used 16 vCPU-minutes."]}}